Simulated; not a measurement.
{"formula": "LaS", "space_group": "Fm-3m", "property": "a first look at the mean thermal expansion and, from orthorhombic up, each axis's", "method": {"name": "quasi-harmonic phonons in a learned potential, starting from the crystal as relaxed in r²SCAN+rVV10", "program": "the learned potential PET-MAD", "settings": {"potential": "PET-MAD"}, "run_in": "PET-MAD", "by_quantity": ["bulk modulus: PET-MAD, Reuss's bound at 300 K, on a structure that the potential relaxed and DFT didn't", "Grüneisen parameter, linear thermal expansion: PET-MAD, quasi-harmonic to first order, on a structure that the potential relaxed and DFT didn't, at 300 K", "heat capacity: PET-MAD, quasi-harmonic to first order, at constant pressure, on a structure that the potential relaxed and DFT didn't, at 300 K", "mean linear thermal expansion: PET-MAD, quasi-harmonic to first order, on a structure that the potential relaxed and DFT didn't"], "in_general": "The potential, not DFT, relaxes the crystal, whose phonons are calculated with it pulled and pushed. Grüneisen's relation gives the expansion, at the volume of 0 K. A potential's phonons can change erratically with strain. Which axis expands most is often wrong. The potential gives the forces and stresses. Our own scripts relax the crystal and take its compliance and force constants by finite differences, phonopy interpolates those, and the scripts sum over the modes.", "caveats": ["This first-order formula was chosen here over the full quasi-harmonic one because it matched measured expansions better, and this crystal may have been among those compared."]}, "values": {"mean_linear_thermal_expansion_at_300_K_by_a_learned_potential_in_10⁻⁶/K": 9.1, "mean_linear_thermal_expansion_from_300_to_1000_K_by_a_learned_potential_in_10⁻⁶/K": 9.5, "mean_Grüneisen_parameter_at_300_K_by_a_learned_potential": 1.55, "thermal_pressure_coefficient_at_300_K_by_a_learned_potential_in_MPa/K": 2.36, "Reuss_bulk_modulus_at_300_K_by_a_learned_potential_in_GPa": "85.2 (and 87.5 at 0 K without vibrations)", "heat_capacity_at_constant_pressure_at_300_K_by_a_learned_potential_in_J/(K·mol_of_atoms)": 23.8, "thermal_expansion_along_a_at_300_K_by_a_learned_potential_in_10⁻⁶/K": 9.1, "thermal_expansion_along_b_at_300_K_by_a_learned_potential_in_10⁻⁶/K": 9.1, "thermal_expansion_along_c_at_300_K_by_a_learned_potential_in_10⁻⁶/K": 9.1}, "structure": {"cell": {"a": 5.866}, "sites": [["La", "4a", 0, 0, 0], ["S", "4b", 0.5, 0.5, 0.5]], "relaxed_in": "r²SCAN+rVV10", "starting_structure": "a measured one from the Crystallography Open Database"}, "notes_on_the_results": {"notes": ["Thermal expansion, quasi-harmonic to first order, in the learned potential PET-MAD, which learned r²SCAN. The potential itself relaxed the crystal, to 25.60 Å³ per atom, and every value here is for that structure, which DFT didn't relax. The phonons are on a dense mesh, with the crystal pulled and pushed a little. It leaves out electrons, spins, defects, melting and other changes of phase, and any anharmonicity beyond the modes' shift with strain.", "At 300 K the mean linear coefficient is 9.1 × 10⁻⁶/K. The mean coefficient is 6.1 at 100 K, 8.4 at 200 K, 9.3 at 400 K, 9.5 at 500 K, 9.6 at 700 K, 9.6 at 1000 K and 9.6 at 1300 K, and averages 9.5 from 300 to 1000 K. The modes and the stiffness are kept as at 0 K, so a real crystal's coefficient usually rises further when hot.", "At 300 K the coefficient is the mean Grüneisen parameter, 1.55, times the heat capacity, 1.52 J/(K cm³), over three times the bulk modulus, 86.6 GPa by Reuss's bound, all at the volume that zero-point motion gives at 0 K. The first two multiply to the thermal pressure coefficient, by which the pressure rises at fixed volume: 2.36 MPa/K.", "The lower half of the modes, at 90 cm⁻¹ on average and with 93% of their kinetic energy on La, have a Grüneisen parameter of 1.47, and add 4.5 × 10⁻⁶/K to the mean coefficient. For the upper half (235 cm⁻¹, 93% on S) those are 1.65 and 4.6.", "Zero-point motion changes the static crystal's volume by +0.35%, and warming to 300 K by a further +0.58%. That takes the bulk modulus from the static crystal's 87.5 GPa to 85.2. The heat capacity at 300 K is 23.5 J/(K·mol of atoms) at constant volume, and 23.8 at constant pressure."]}, "run_times": {"this_calculation": ["The learned potential PET-MAD, relaxation (2 atoms): 12 s on 4 vCPUs (AMD EPYC).", "The learned potential PET-MAD, relaxation, and quasi-harmonic phonons in supercells (2-atom unit cell): 30 s on 4 vCPUs (AMD EPYC).", "Together these used 2.8 vCPU-minutes."]}}